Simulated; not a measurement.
{"series": "Ions by the loss of X from Si(OMe)3X, in the gas", "what_changes": "the ligand X", "about": "These values are gathered from the members' own records, and the series may have further members that aren't given here. A pair of members is compared in the methods that have both. The methods disagree on it if two put it in opposite orders, each by more than any stated margin, and it's otherwise too close to tell if one is within that margin. Signs are counted likewise. A percentage is null where the mean size is within the margin. Agreement between methods doesn't show that they're right.", "quantities": [{"quantity": "the threshold at 0 K of dissociative attachment, with the electron on what is lost, in eV", "methods_and_checks": ["A threshold is the least energy that an electron has to bring for the parts at rest, with no barrier or resonance calculated, and a negative one means that the step gives out energy. Single points in PySCF, in a triple-zeta basis with diffuse functions (quadruple zeta for CCSD(T)), on ωB97X-D3(BJ) structures, with a shared spin–orbit shift and, unless the value is vertical, zero-point energy. A member may never have been made. Each ion has the lowest form that any start reached. Other isomers weren't searched for, and may lie lower. Thresholds of attachment aren't checked against measurements."], "members": [{"member": "e⁻ + Si(allyl)(OMe)3 → Si(OMe)3 + allyl⁻ (X = allyl, allyl)", "ωB97M-V": 3.04, "PBE0-D3(BJ)": 2.85, "r²SCAN-D4": 2.7, "B2GP-PLYP-D3(BJ)": 2.95}, {"member": "e⁻ + SiH(OMe)3 → Si(OMe)3 + H⁻ (X = H)", "ωB97M-V": 3.41, "PBE0-D3(BJ)": 3.33, "r²SCAN-D4": 3.22, "B2GP-PLYP-D3(BJ)": 3.53, "CCSD(T)": 3.43}, {"member": "e⁻ + SiMe(OMe)3 → Si(OMe)3 + CH3⁻ (X = Me)", "ωB97M-V": 4.18, "PBE0-D3(BJ)": 4.07, "r²SCAN-D4": 3.93, "B2GP-PLYP-D3(BJ)": 4.1, "CCSD(T)": 4.1}, {"member": "e⁻ + SiEt(OMe)3 → Si(OMe)3 + C2H5⁻ (X = Et)", "ωB97M-V": 4.28, "PBE0-D3(BJ)": 4.17, "r²SCAN-D4": 4.02, "B2GP-PLYP-D3(BJ)": 4.22, "CCSD(T)": 4.22}, {"member": "e⁻ + Si(nPr)(OMe)3 → Si(OMe)3 + nPr⁻ (X = nPr, propyl)", "ωB97M-V": 4.15, "PBE0-D3(BJ)": 4.0, "r²SCAN-D4": 3.83, "B2GP-PLYP-D3(BJ)": 4.05, "CCSD(T)": 4.06}, {"member": "e⁻ + Si(CH2tBu)(OMe)3 → Si(OMe)3 + CH2tBu⁻ (X = CH2tBu, neopentyl)", "ωB97M-V": 4.01, "PBE0-D3(BJ)": 3.88, "r²SCAN-D4": 3.7, "B2GP-PLYP-D3(BJ)": 3.93}, {"member": "e⁻ + Si(CH2SiMe3)(OMe)3 → Si(OMe)3 + CH2SiMe3⁻ (X = CH2SiMe3, trimethylsilylmethyl)", "ωB97M-V": 3.45, "PBE0-D3(BJ)": 3.34, "r²SCAN-D4": 3.18, "B2GP-PLYP-D3(BJ)": 3.38}, {"member": "e⁻ + Si(CH2Ph)(OMe)3 → Si(OMe)3 + CH2Ph⁻ (X = CH2Ph, benzyl)", "ωB97M-V": 2.87, "PBE0-D3(BJ)": 2.64, "r²SCAN-D4": 2.46, "B2GP-PLYP-D3(BJ)": 2.76}, {"member": "e⁻ + SiPh(OMe)3 → Si(OMe)3 + Ph⁻ (X = Ph)", "ωB97M-V": 3.56, "PBE0-D3(BJ)": 3.49, "r²SCAN-D4": 3.36, "B2GP-PLYP-D3(BJ)": 3.55}, {"member": "e⁻ + Si(GeH3)(OMe)3 → Si(OMe)3 + GeH3⁻ (X = GeH3, germyl)", "ωB97M-V": 1.7, "PBE0-D3(BJ)": 1.64, "r²SCAN-D4": 1.5, "B2GP-PLYP-D3(BJ)": 1.81}, {"member": "e⁻ + SiF(OMe)3 → Si(OMe)3 + F⁻ (X = F)", "ωB97M-V": 3.77, "PBE0-D3(BJ)": 3.57, "r²SCAN-D4": 3.59, "B2GP-PLYP-D3(BJ)": 3.65, "CCSD(T)": 3.77}, {"member": "e⁻ + SiCl(OMe)3 → Si(OMe)3 + Cl⁻ (X = Cl)", "ωB97M-V": 1.68, "PBE0-D3(BJ)": 1.53, "r²SCAN-D4": 1.46, "B2GP-PLYP-D3(BJ)": 1.6, "CCSD(T)": 1.66}, {"member": "e⁻ + SiBr(OMe)3 → Si(OMe)3 + Br⁻ (X = Br)", "ωB97M-V": 1.21, "PBE0-D3(BJ)": 1.08, "r²SCAN-D4": 0.99, "B2GP-PLYP-D3(BJ)": 1.15, "CCSD(T)": 1.16}, {"member": "e⁻ + SiI(OMe)3 → Si(OMe)3 + I⁻ (X = I)", "ωB97M-V": 0.7, "PBE0-D3(BJ)": 0.6, "r²SCAN-D4": 0.48, "B2GP-PLYP-D3(BJ)": 0.68, "CCSD(T)": 0.63}, {"member": "e⁻ + Si(NH2)(OMe)3 → Si(OMe)3 + NH2⁻ (X = NH2, amido)", "ωB97M-V": 4.34, "PBE0-D3(BJ)": 4.19, "r²SCAN-D4": 4.08, "B2GP-PLYP-D3(BJ)": 4.23, "CCSD(T)": 4.24}, {"member": "e⁻ + Si(NMe2)(OMe)3 → Si(OMe)3 + NMe2⁻ (X = NMe2, dimethylamido)", "ωB97M-V": 3.99, "PBE0-D3(BJ)": 3.76, "r²SCAN-D4": 3.59, "B2GP-PLYP-D3(BJ)": 3.9}, {"member": "e⁻ + Si(NEtMe)(OMe)3 → Si(OMe)3 + NEtMe⁻ (X = NEtMe, ethylmethylamido)", "ωB97M-V": 3.87, "PBE0-D3(BJ)": 3.64, "r²SCAN-D4": 3.47, "B2GP-PLYP-D3(BJ)": 3.77}, {"member": "e⁻ + Si(NEt2)(OMe)3 → Si(OMe)3 + NEt2⁻ (X = NEt2, diethylamido)", "ωB97M-V": 3.77, "PBE0-D3(BJ)": 3.54, "r²SCAN-D4": 3.36, "B2GP-PLYP-D3(BJ)": 3.67}, {"member": "e⁻ + Si(OH)(OMe)3 → Si(OMe)3 + OH⁻ (X = OH, hydroxo)", "ωB97M-V": 4.24, "PBE0-D3(BJ)": 4.06, "r²SCAN-D4": 4.01, "B2GP-PLYP-D3(BJ)": 4.1, "CCSD(T)": 4.16}, {"member": "e⁻ + Si(OMe)4 → Si(OMe)3 + OCH3⁻ (X = OMe, methoxo)", "ωB97M-V": 3.89, "PBE0-D3(BJ)": 3.64, "r²SCAN-D4": 3.57, "B2GP-PLYP-D3(BJ)": 3.81, "CCSD(T)": 3.88}, {"member": "e⁻ + Si(OMe)3(OEt) → Si(OMe)3 + OEt⁻ (X = OEt, ethoxo)", "ωB97M-V": 3.8, "PBE0-D3(BJ)": 3.54, "r²SCAN-D4": 3.44, "B2GP-PLYP-D3(BJ)": 3.7}, {"member": "e⁻ + Si(OMe)3(OiPr) → Si(OMe)3 + OiPr⁻ (X = OiPr, isopropoxo)", "ωB97M-V": 3.74, "PBE0-D3(BJ)": 3.49, "r²SCAN-D4": 3.39, "B2GP-PLYP-D3(BJ)": 3.64}, {"member": "e⁻ + Si(OMe)3(OtBu) → Si(OMe)3 + OtBu⁻ (X = OtBu, tert-butoxo)", "ωB97M-V": 3.71, "PBE0-D3(BJ)": 3.47, "r²SCAN-D4": 3.36, "B2GP-PLYP-D3(BJ)": 3.61}, {"member": "e⁻ + Si(OMe)3(OCH2CF3) → Si(OMe)3 + OCH2CF3⁻ (X = OCH2CF3, 2,2,2-trifluoroethoxo)", "ωB97M-V": 3.02, "PBE0-D3(BJ)": 2.79, "r²SCAN-D4": 2.71, "B2GP-PLYP-D3(BJ)": 2.94}, {"member": "e⁻ + Si(OMe)3(OPh) → Si(OMe)3 + OPh⁻ (X = OPh, phenoxo)", "ωB97M-V": 2.44, "PBE0-D3(BJ)": 2.18, "r²SCAN-D4": 2.1, "B2GP-PLYP-D3(BJ)": 2.35}, {"member": "e⁻ + Si(OMe)3(StBu) → Si(OMe)3 + StBu⁻ (X = StBu, tert-butanethiolato)", "ωB97M-V": 2.11, "PBE0-D3(BJ)": 2.02, "r²SCAN-D4": 1.89, "B2GP-PLYP-D3(BJ)": 2.06}, {"member": "e⁻ + Si(OMe)3(O2CH) → Si(OMe)3 + O2CH⁻ (X = O2CH, formato)", "ωB97M-V": 2.12, "PBE0-D3(BJ)": 1.87, "r²SCAN-D4": 1.84, "B2GP-PLYP-D3(BJ)": 2.02}, {"member": "e⁻ + Si(OMe)3(OAc) → Si(OMe)3 + OAc⁻ (X = OAc, acetato)", "ωB97M-V": 2.32, "PBE0-D3(BJ)": 2.08, "r²SCAN-D4": 2.04, "B2GP-PLYP-D3(BJ)": 2.22}, {"member": "e⁻ + Si(OMe)3(acac) → Si(OMe)3 + acac⁻ (X = acac, acetylacetonato)", "ωB97M-V": 1.78, "PBE0-D3(BJ)": 1.53, "r²SCAN-D4": 1.49, "B2GP-PLYP-D3(BJ)": 1.63}, {"member": "e⁻ + Si(OMe)3(Me-amd) → Si(OMe)3 + Me-amd⁻ (X = Me-amd, N,N'-dimethylacetamidinato)", "ωB97M-V": 2.83, "PBE0-D3(BJ)": 2.62, "r²SCAN-D4": 2.47, "B2GP-PLYP-D3(BJ)": 2.72}, {"member": "e⁻ + Si(OMe)3(dmae) → Si(OMe)3 + dmae⁻ (X = dmae, 2-dimethylaminoethoxo)", "ωB97M-V": 3.68, "PBE0-D3(BJ)": 3.4, "r²SCAN-D4": 3.28, "B2GP-PLYP-D3(BJ)": 3.58}, {"member": "e⁻ + Si(OMe)3(dmp) → Si(OMe)3 + dmp⁻ (X = dmp, 3-dimethylaminopropyl)", "ωB97M-V": 4.1, "PBE0-D3(BJ)": 3.95, "r²SCAN-D4": 3.78, "B2GP-PLYP-D3(BJ)": 4.02}], "agreement": {"margin": 0.05, "all methods": {"on_each_member's_sign": {"agree": 32, "disagree": 0}, "on_each_pair's_order": {"agree": 459, "disagree": 3, "too_close_to_tell": 34}}, "PBE0-D3(BJ) against ωB97M-V": {"on_each_member's_sign": {"agree": 32, "disagree": 0}, "on_each_pair's_order": {"agree": 469, "disagree": 2, "too_close_to_tell": 25}, "mean_difference": -0.181, "mean_absolute_difference_as_percent_of_the_mean_size": 5.7, "mean_absolute_difference_in_changes_between_members_as_percent_of_their_mean_size": 6.9}, "r²SCAN-D4 against ωB97M-V": {"on_each_member's_sign": {"agree": 32, "disagree": 0}, "on_each_pair's_order": {"agree": 466, "disagree": 2, "too_close_to_tell": 28}, "mean_difference": -0.296, "mean_absolute_difference_as_percent_of_the_mean_size": 9.3, "mean_absolute_difference_in_changes_between_members_as_percent_of_their_mean_size": 7.4}, "B2GP-PLYP-D3(BJ) against ωB97M-V": {"on_each_member's_sign": {"agree": 32, "disagree": 0}, "on_each_pair's_order": {"agree": 470, "disagree": 1, "too_close_to_tell": 25}, "mean_difference": -0.0759, "mean_absolute_difference_as_percent_of_the_mean_size": 2.8, "mean_absolute_difference_in_changes_between_members_as_percent_of_their_mean_size": 4.7}, "CCSD(T) against ωB97M-V": {"on_each_member's_sign": {"agree": 11, "disagree": 0}, "on_each_pair's_order": {"agree": 52, "disagree": 0, "too_close_to_tell": 3}, "mean_difference": -0.0491, "mean_absolute_difference_as_percent_of_the_mean_size": 1.6, "mean_absolute_difference_in_changes_between_members_as_percent_of_their_mean_size": 3.3}}}, {"quantity": "the threshold at 0 K of dissociative ionisation, in eV", "methods_and_checks": ["A threshold is the least energy that an electron has to bring for the parts at rest, with no barrier or resonance calculated, and a negative one means that the step gives out energy. Single points in PySCF, in a triple-zeta basis with diffuse functions (quadruple zeta for CCSD(T)), on ωB97X-D3(BJ) structures, with a shared spin–orbit shift and, unless the value is vertical, zero-point energy. A member may never have been made. Each ion has the lowest form that any start reached. Other isomers weren't searched for, and may lie lower. The check that follows covers only the members that are marked as within it. On 16 measured thresholds of dissociative ionisation (of halomethanes, three hydrides and three carbonyls), ωB97M-V is off by a mean of 0.25 eV (2.1%), which passes the limit of 3% that was set beforehand, as do its trends."], "members": [{"member": "e⁻ + Si(allyl)(OMe)3 → Si(OMe)3⁺ + allyl + 2 e⁻ (X = allyl, allyl)", "ωB97M-V": 9.48, "PBE0-D3(BJ)": 9.42, "r²SCAN-D4": 9.25, "B2GP-PLYP-D3(BJ)": 9.39}, {"member": "e⁻ + SiH(OMe)3 → Si(OMe)3⁺ + H + 2 e⁻ (X = H)", "ωB97M-V": 10.12, "PBE0-D3(BJ)": 10.08, "r²SCAN-D4": 10.11, "B2GP-PLYP-D3(BJ)": 10.02, "CCSD(T)": 10.18}, {"member": "e⁻ + SiMe(OMe)3 → Si(OMe)3⁺ + CH3 + 2 e⁻ (X = Me)", "ωB97M-V": 10.19, "PBE0-D3(BJ)": 10.16, "r²SCAN-D4": 10.02, "B2GP-PLYP-D3(BJ)": 10.03, "CCSD(T)": 10.18}, {"member": "e⁻ + SiEt(OMe)3 → Si(OMe)3⁺ + C2H5 + 2 e⁻ (X = Et)", "ωB97M-V": 9.99, "PBE0-D3(BJ)": 9.95, "r²SCAN-D4": 9.8, "B2GP-PLYP-D3(BJ)": 9.86, "CCSD(T)": 10.02}, {"member": "e⁻ + Si(nPr)(OMe)3 → Si(OMe)3⁺ + nPr + 2 e⁻ (X = nPr, propyl)", "ωB97M-V": 10.03, "PBE0-D3(BJ)": 9.99, "r²SCAN-D4": 9.84, "B2GP-PLYP-D3(BJ)": 9.9, "CCSD(T)": 10.06}, {"member": "e⁻ + Si(CH2tBu)(OMe)3 → Si(OMe)3⁺ + CH2tBu + 2 e⁻ (X = CH2tBu, neopentyl)", "ωB97M-V": 10.08, "PBE0-D3(BJ)": 10.02, "r²SCAN-D4": 9.87, "B2GP-PLYP-D3(BJ)": 9.93}, {"member": "e⁻ + Si(CH2SiMe3)(OMe)3 → Si(OMe)3⁺ + CH2SiMe3 + 2 e⁻ (X = CH2SiMe3, trimethylsilylmethyl)", "ωB97M-V": 10.27, "PBE0-D3(BJ)": 10.23, "r²SCAN-D4": 10.08, "B2GP-PLYP-D3(BJ)": 10.14}, {"member": "e⁻ + Si(CH2Ph)(OMe)3 → Si(OMe)3⁺ + CH2Ph + 2 e⁻ (X = CH2Ph, benzyl)", "note": "In the reference determinant of B2GP-PLYP-D3(BJ), CH2Ph is a mixture of spins (⟨S²⟩ is 0.95, against 0.75 for a pure doublet), which makes B2GP-PLYP-D3(BJ) less sure.", "ωB97M-V": 9.69, "PBE0-D3(BJ)": 9.63, "r²SCAN-D4": 9.46, "B2GP-PLYP-D3(BJ)": 9.71}, {"member": "e⁻ + SiPh(OMe)3 → Si(OMe)3⁺ + Ph + 2 e⁻ (X = Ph)", "ωB97M-V": 10.63, "PBE0-D3(BJ)": 10.58, "r²SCAN-D4": 10.43, "B2GP-PLYP-D3(BJ)": 10.59}, {"member": "e⁻ + Si(GeH3)(OMe)3 → Si(OMe)3⁺ + GeH3 + 2 e⁻ (X = GeH3, germyl)", "ωB97M-V": 9.29, "PBE0-D3(BJ)": 9.39, "r²SCAN-D4": 9.3, "B2GP-PLYP-D3(BJ)": 9.31}, {"member": "e⁻ + SiF(OMe)3 → Si(OMe)3⁺ + F + 2 e⁻ (X = F)", "ωB97M-V": 13.06, "PBE0-D3(BJ)": 12.96, "r²SCAN-D4": 13.09, "B2GP-PLYP-D3(BJ)": 12.98, "CCSD(T)": 13.14}, {"member": "e⁻ + SiCl(OMe)3 → Si(OMe)3⁺ + Cl + 2 e⁻ (X = Cl)", "ωB97M-V": 11.21, "PBE0-D3(BJ)": 11.22, "r²SCAN-D4": 11.25, "B2GP-PLYP-D3(BJ)": 11.09, "CCSD(T)": 11.21}, {"member": "e⁻ + SiBr(OMe)3 → Si(OMe)3⁺ + Br + 2 e⁻ (X = Br)", "ωB97M-V": 10.4, "PBE0-D3(BJ)": 10.51, "r²SCAN-D4": 10.54, "B2GP-PLYP-D3(BJ)": 10.36, "CCSD(T)": 10.45}, {"member": "e⁻ + SiI(OMe)3 → Si(OMe)3⁺ + I + 2 e⁻ (X = I)", "ωB97M-V": 9.57, "PBE0-D3(BJ)": 9.74, "r²SCAN-D4": 9.7, "B2GP-PLYP-D3(BJ)": 9.58, "CCSD(T)": 9.59}, {"member": "e⁻ + Si(NH2)(OMe)3 → Si(OMe)3⁺ + NH2 + 2 e⁻ (X = NH2, amido)", "ωB97M-V": 10.97, "PBE0-D3(BJ)": 10.9, "r²SCAN-D4": 10.83, "B2GP-PLYP-D3(BJ)": 10.85, "CCSD(T)": 10.99}, {"member": "e⁻ + Si(NMe2)(OMe)3 → Si(OMe)3⁺ + NMe2 + 2 e⁻ (X = NMe2, dimethylamido)", "ωB97M-V": 10.41, "PBE0-D3(BJ)": 10.32, "r²SCAN-D4": 10.21, "B2GP-PLYP-D3(BJ)": 10.34}, {"member": "e⁻ + Si(NEtMe)(OMe)3 → Si(OMe)3⁺ + NEtMe + 2 e⁻ (X = NEtMe, ethylmethylamido)", "ωB97M-V": 10.39, "PBE0-D3(BJ)": 10.31, "r²SCAN-D4": 10.19, "B2GP-PLYP-D3(BJ)": 10.32}, {"member": "e⁻ + Si(NEt2)(OMe)3 → Si(OMe)3⁺ + NEt2 + 2 e⁻ (X = NEt2, diethylamido)", "ωB97M-V": 10.38, "PBE0-D3(BJ)": 10.29, "r²SCAN-D4": 10.17, "B2GP-PLYP-D3(BJ)": 10.32}, {"member": "e⁻ + Si(OH)(OMe)3 → Si(OMe)3⁺ + OH + 2 e⁻ (X = OH, hydroxo)", "ωB97M-V": 11.89, "PBE0-D3(BJ)": 11.81, "r²SCAN-D4": 11.84, "B2GP-PLYP-D3(BJ)": 11.82, "CCSD(T)": 11.97}, {"member": "e⁻ + Si(OMe)4 → Si(OMe)3⁺ + OCH3 + 2 e⁻ (X = OMe, methoxo)", "ωB97M-V": 11.3, "PBE0-D3(BJ)": 11.18, "r²SCAN-D4": 11.17, "B2GP-PLYP-D3(BJ)": 11.29, "CCSD(T)": 11.45}, {"member": "e⁻ + Si(OMe)3(OEt) → Si(OMe)3⁺ + OEt + 2 e⁻ (X = OEt, ethoxo)", "note": "OEt keeps 1 imaginary mode, of up to 64i cm⁻¹, which pushing the atoms that way didn't remove.", "ωB97M-V": 11.29, "PBE0-D3(BJ)": 11.17, "r²SCAN-D4": 11.16, "B2GP-PLYP-D3(BJ)": 11.29}, {"member": "e⁻ + Si(OMe)3(OiPr) → Si(OMe)3⁺ + OiPr + 2 e⁻ (X = OiPr, isopropoxo)", "ωB97M-V": 11.42, "PBE0-D3(BJ)": 11.29, "r²SCAN-D4": 11.27, "B2GP-PLYP-D3(BJ)": 11.4}, {"member": "e⁻ + Si(OMe)3(OtBu) → Si(OMe)3⁺ + OtBu + 2 e⁻ (X = OtBu, tert-butoxo)", "ωB97M-V": 11.44, "PBE0-D3(BJ)": 11.31, "r²SCAN-D4": 11.29, "B2GP-PLYP-D3(BJ)": 11.42}, {"member": "e⁻ + Si(OMe)3(OCH2CF3) → Si(OMe)3⁺ + OCH2CF3 + 2 e⁻ (X = OCH2CF3, 2,2,2-trifluoroethoxo)", "ωB97M-V": 11.43, "PBE0-D3(BJ)": 11.29, "r²SCAN-D4": 11.29, "B2GP-PLYP-D3(BJ)": 11.41}, {"member": "e⁻ + Si(OMe)3(OPh) → Si(OMe)3⁺ + OPh + 2 e⁻ (X = OPh, phenoxo)", "note": "In the reference determinant of B2GP-PLYP-D3(BJ), OPh is a mixture of spins (⟨S²⟩ is 0.97, against 0.75 for a pure doublet), which makes B2GP-PLYP-D3(BJ) less sure.", "ωB97M-V": 10.59, "PBE0-D3(BJ)": 10.51, "r²SCAN-D4": 10.47, "B2GP-PLYP-D3(BJ)": 10.72}, {"member": "e⁻ + Si(OMe)3(StBu) → Si(OMe)3⁺ + StBu + 2 e⁻ (X = StBu, tert-butanethiolato)", "ωB97M-V": 10.11, "PBE0-D3(BJ)": 10.11, "r²SCAN-D4": 10.06, "B2GP-PLYP-D3(BJ)": 10.01}, {"member": "e⁻ + Si(OMe)3(O2CH) → Si(OMe)3⁺ + O2CH + 2 e⁻ (X = O2CH, formato)", "ωB97M-V": 11.57, "PBE0-D3(BJ)": 11.38, "r²SCAN-D4": 11.26, "B2GP-PLYP-D3(BJ)": 11.61}, {"member": "e⁻ + Si(OMe)3(OAc) → Si(OMe)3⁺ + OAc + 2 e⁻ (X = OAc, acetato)", "ωB97M-V": 11.5, "PBE0-D3(BJ)": 11.27, "r²SCAN-D4": 11.13, "B2GP-PLYP-D3(BJ)": 11.36}, {"member": "e⁻ + Si(OMe)3(acac) → Si(OMe)3⁺ + acac + 2 e⁻ (X = acac, acetylacetonato)", "ωB97M-V": 10.45, "PBE0-D3(BJ)": 10.38, "r²SCAN-D4": 10.42, "B2GP-PLYP-D3(BJ)": 10.42}, {"member": "e⁻ + Si(OMe)3(Me-amd) → Si(OMe)3⁺ + Me-amd + 2 e⁻ (X = Me-amd, N,N'-dimethylacetamidinato)", "ωB97M-V": 10.46, "PBE0-D3(BJ)": 10.36, "r²SCAN-D4": 10.25, "B2GP-PLYP-D3(BJ)": 10.47}, {"member": "e⁻ + Si(OMe)3(dmae) → Si(OMe)3⁺ + dmae + 2 e⁻ (X = dmae, 2-dimethylaminoethoxo)", "ωB97M-V": 11.36, "PBE0-D3(BJ)": 11.13, "r²SCAN-D4": 11.0, "B2GP-PLYP-D3(BJ)": 11.37}, {"member": "e⁻ + Si(OMe)3(dmp) → Si(OMe)3⁺ + dmp + 2 e⁻ (X = dmp, 3-dimethylaminopropyl)", "ωB97M-V": 10.09, "PBE0-D3(BJ)": 10.01, "r²SCAN-D4": 9.87, "B2GP-PLYP-D3(BJ)": 9.94}], "agreement": {"margin": 0.05, "all methods": {"on_each_member's_sign": {"agree": 32, "disagree": 0}, "on_each_pair's_order": {"agree": 438, "disagree": 16, "too_close_to_tell": 42}}, "PBE0-D3(BJ) against ωB97M-V": {"on_each_member's_sign": {"agree": 32, "disagree": 0}, "on_each_pair's_order": {"agree": 457, "disagree": 3, "too_close_to_tell": 36}, "mean_difference": -0.0675, "mean_absolute_difference_as_percent_of_the_mean_size": 0.9, "mean_absolute_difference_in_changes_between_members_as_percent_of_their_mean_size": 9.9}, "r²SCAN-D4 against ωB97M-V": {"on_each_member's_sign": {"agree": 32, "disagree": 0}, "on_each_pair's_order": {"agree": 443, "disagree": 14, "too_close_to_tell": 39}, "mean_difference": -0.139, "mean_absolute_difference_as_percent_of_the_mean_size": 1.5, "mean_absolute_difference_in_changes_between_members_as_percent_of_their_mean_size": 15.0}, "B2GP-PLYP-D3(BJ) against ωB97M-V": {"on_each_member's_sign": {"agree": 32, "disagree": 0}, "on_each_pair's_order": {"agree": 463, "disagree": 1, "too_close_to_tell": 32}, "mean_difference": -0.0566, "mean_absolute_difference_as_percent_of_the_mean_size": 0.7, "mean_absolute_difference_in_changes_between_members_as_percent_of_their_mean_size": 8.6}, "CCSD(T) against ωB97M-V": {"on_each_member's_sign": {"agree": 11, "disagree": 0}, "on_each_pair's_order": {"agree": 53, "disagree": 0, "too_close_to_tell": 2}, "mean_difference": 0.0464, "mean_absolute_difference_as_percent_of_the_mean_size": 0.4, "mean_absolute_difference_in_changes_between_members_as_percent_of_their_mean_size": 4.4}}}, {"quantity": "the threshold at 0 K of dissociative attachment, with the electron on what remains, in eV", "methods_and_checks": ["A threshold is the least energy that an electron has to bring for the parts at rest, with no barrier or resonance calculated, and a negative one means that the step gives out energy. Single points in PySCF, in a triple-zeta basis with diffuse functions (quadruple zeta for CCSD(T)), on ωB97X-D3(BJ) structures, with a shared spin–orbit shift and, unless the value is vertical, zero-point energy. A member may never have been made. Each ion has the lowest form that any start reached. Other isomers weren't searched for, and may lie lower. Thresholds of attachment aren't checked against measurements."], "members": [{"member": "e⁻ + Si(allyl)(OMe)3 → Si(OMe)3⁻ + allyl (X = allyl, allyl)", "ωB97M-V": 1.99, "PBE0-D3(BJ)": 1.95, "r²SCAN-D4": 1.81, "B2GP-PLYP-D3(BJ)": 2.12}, {"member": "e⁻ + SiH(OMe)3 → Si(OMe)3⁻ + H (X = H)", "ωB97M-V": 2.64, "PBE0-D3(BJ)": 2.61, "r²SCAN-D4": 2.67, "B2GP-PLYP-D3(BJ)": 2.75, "CCSD(T)": 2.72}, {"member": "e⁻ + SiMe(OMe)3 → Si(OMe)3⁻ + CH3 (X = Me)", "ωB97M-V": 2.7, "PBE0-D3(BJ)": 2.69, "r²SCAN-D4": 2.58, "B2GP-PLYP-D3(BJ)": 2.76, "CCSD(T)": 2.72}, {"member": "e⁻ + SiEt(OMe)3 → Si(OMe)3⁻ + C2H5 (X = Et)", "ωB97M-V": 2.5, "PBE0-D3(BJ)": 2.48, "r²SCAN-D4": 2.36, "B2GP-PLYP-D3(BJ)": 2.59, "CCSD(T)": 2.56}, {"member": "e⁻ + Si(nPr)(OMe)3 → Si(OMe)3⁻ + nPr (X = nPr, propyl)", "ωB97M-V": 2.54, "PBE0-D3(BJ)": 2.51, "r²SCAN-D4": 2.4, "B2GP-PLYP-D3(BJ)": 2.62, "CCSD(T)": 2.6}, {"member": "e⁻ + Si(CH2tBu)(OMe)3 → Si(OMe)3⁻ + CH2tBu (X = CH2tBu, neopentyl)", "ωB97M-V": 2.6, "PBE0-D3(BJ)": 2.55, "r²SCAN-D4": 2.43, "B2GP-PLYP-D3(BJ)": 2.66}, {"member": "e⁻ + Si(CH2SiMe3)(OMe)3 → Si(OMe)3⁻ + CH2SiMe3 (X = CH2SiMe3, trimethylsilylmethyl)", "ωB97M-V": 2.78, "PBE0-D3(BJ)": 2.76, "r²SCAN-D4": 2.64, "B2GP-PLYP-D3(BJ)": 2.87}, {"member": "e⁻ + Si(CH2Ph)(OMe)3 → Si(OMe)3⁻ + CH2Ph (X = CH2Ph, benzyl)", "note": "In the reference determinant of B2GP-PLYP-D3(BJ), CH2Ph is a mixture of spins (⟨S²⟩ is 0.95, against 0.75 for a pure doublet), which makes B2GP-PLYP-D3(BJ) less sure.", "ωB97M-V": 2.21, "PBE0-D3(BJ)": 2.16, "r²SCAN-D4": 2.03, "B2GP-PLYP-D3(BJ)": 2.44}, {"member": "e⁻ + SiPh(OMe)3 → Si(OMe)3⁻ + Ph (X = Ph)", "ωB97M-V": 3.15, "PBE0-D3(BJ)": 3.11, "r²SCAN-D4": 2.99, "B2GP-PLYP-D3(BJ)": 3.32}, {"member": "e⁻ + Si(GeH3)(OMe)3 → Si(OMe)3⁻ + GeH3 (X = GeH3, germyl)", "ωB97M-V": 1.8, "PBE0-D3(BJ)": 1.91, "r²SCAN-D4": 1.86, "B2GP-PLYP-D3(BJ)": 2.04}, {"member": "e⁻ + SiF(OMe)3 → Si(OMe)3⁻ + F (X = F)", "ωB97M-V": 5.57, "PBE0-D3(BJ)": 5.49, "r²SCAN-D4": 5.65, "B2GP-PLYP-D3(BJ)": 5.71, "CCSD(T)": 5.68}, {"member": "e⁻ + SiCl(OMe)3 → Si(OMe)3⁻ + Cl (X = Cl)", "ωB97M-V": 3.73, "PBE0-D3(BJ)": 3.75, "r²SCAN-D4": 3.81, "B2GP-PLYP-D3(BJ)": 3.81, "CCSD(T)": 3.75}, {"member": "e⁻ + SiBr(OMe)3 → Si(OMe)3⁻ + Br (X = Br)", "ωB97M-V": 2.91, "PBE0-D3(BJ)": 3.04, "r²SCAN-D4": 3.1, "B2GP-PLYP-D3(BJ)": 3.09, "CCSD(T)": 2.99}, {"member": "e⁻ + SiI(OMe)3 → Si(OMe)3⁻ + I (X = I)", "ωB97M-V": 2.09, "PBE0-D3(BJ)": 2.27, "r²SCAN-D4": 2.26, "B2GP-PLYP-D3(BJ)": 2.3, "CCSD(T)": 2.13}, {"member": "e⁻ + Si(NH2)(OMe)3 → Si(OMe)3⁻ + NH2 (X = NH2, amido)", "ωB97M-V": 3.48, "PBE0-D3(BJ)": 3.43, "r²SCAN-D4": 3.39, "B2GP-PLYP-D3(BJ)": 3.57, "CCSD(T)": 3.53}, {"member": "e⁻ + Si(NMe2)(OMe)3 → Si(OMe)3⁻ + NMe2 (X = NMe2, dimethylamido)", "ωB97M-V": 2.92, "PBE0-D3(BJ)": 2.85, "r²SCAN-D4": 2.77, "B2GP-PLYP-D3(BJ)": 3.06}, {"member": "e⁻ + Si(NEtMe)(OMe)3 → Si(OMe)3⁻ + NEtMe (X = NEtMe, ethylmethylamido)", "ωB97M-V": 2.9, "PBE0-D3(BJ)": 2.83, "r²SCAN-D4": 2.75, "B2GP-PLYP-D3(BJ)": 3.05}, {"member": "e⁻ + Si(NEt2)(OMe)3 → Si(OMe)3⁻ + NEt2 (X = NEt2, diethylamido)", "ωB97M-V": 2.9, "PBE0-D3(BJ)": 2.82, "r²SCAN-D4": 2.73, "B2GP-PLYP-D3(BJ)": 3.04}, {"member": "e⁻ + Si(OH)(OMe)3 → Si(OMe)3⁻ + OH (X = OH, hydroxo)", "ωB97M-V": 4.41, "PBE0-D3(BJ)": 4.34, "r²SCAN-D4": 4.4, "B2GP-PLYP-D3(BJ)": 4.54, "CCSD(T)": 4.51}, {"member": "e⁻ + Si(OMe)4 → Si(OMe)3⁻ + OCH3 (X = OMe, methoxo)", "ωB97M-V": 3.82, "PBE0-D3(BJ)": 3.71, "r²SCAN-D4": 3.73, "B2GP-PLYP-D3(BJ)": 4.02, "CCSD(T)": 3.99}, {"member": "e⁻ + Si(OMe)3(OEt) → Si(OMe)3⁻ + OEt (X = OEt, ethoxo)", "note": "OEt keeps 1 imaginary mode, of up to 64i cm⁻¹, which pushing the atoms that way didn't remove.", "ωB97M-V": 3.81, "PBE0-D3(BJ)": 3.7, "r²SCAN-D4": 3.72, "B2GP-PLYP-D3(BJ)": 4.01}, {"member": "e⁻ + Si(OMe)3(OiPr) → Si(OMe)3⁻ + OiPr (X = OiPr, isopropoxo)", "ωB97M-V": 3.93, "PBE0-D3(BJ)": 3.82, "r²SCAN-D4": 3.83, "B2GP-PLYP-D3(BJ)": 4.12}, {"member": "e⁻ + Si(OMe)3(OtBu) → Si(OMe)3⁻ + OtBu (X = OtBu, tert-butoxo)", "ωB97M-V": 3.96, "PBE0-D3(BJ)": 3.83, "r²SCAN-D4": 3.85, "B2GP-PLYP-D3(BJ)": 4.15}, {"member": "e⁻ + Si(OMe)3(OCH2CF3) → Si(OMe)3⁻ + OCH2CF3 (X = OCH2CF3, 2,2,2-trifluoroethoxo)", "ωB97M-V": 3.94, "PBE0-D3(BJ)": 3.82, "r²SCAN-D4": 3.85, "B2GP-PLYP-D3(BJ)": 4.14}, {"member": "e⁻ + Si(OMe)3(OPh) → Si(OMe)3⁻ + OPh (X = OPh, phenoxo)", "note": "In the reference determinant of B2GP-PLYP-D3(BJ), OPh is a mixture of spins (⟨S²⟩ is 0.97, against 0.75 for a pure doublet), which makes B2GP-PLYP-D3(BJ) less sure.", "ωB97M-V": 3.11, "PBE0-D3(BJ)": 3.04, "r²SCAN-D4": 3.03, "B2GP-PLYP-D3(BJ)": 3.45}, {"member": "e⁻ + Si(OMe)3(StBu) → Si(OMe)3⁻ + StBu (X = StBu, tert-butanethiolato)", "ωB97M-V": 2.62, "PBE0-D3(BJ)": 2.64, "r²SCAN-D4": 2.62, "B2GP-PLYP-D3(BJ)": 2.74}, {"member": "e⁻ + Si(OMe)3(O2CH) → Si(OMe)3⁻ + O2CH (X = O2CH, formato)", "ωB97M-V": 4.08, "PBE0-D3(BJ)": 3.9, "r²SCAN-D4": 3.82, "B2GP-PLYP-D3(BJ)": 4.33}, {"member": "e⁻ + Si(OMe)3(OAc) → Si(OMe)3⁻ + OAc (X = OAc, acetato)", "ωB97M-V": 4.02, "PBE0-D3(BJ)": 3.79, "r²SCAN-D4": 3.69, "B2GP-PLYP-D3(BJ)": 4.08}, {"member": "e⁻ + Si(OMe)3(acac) → Si(OMe)3⁻ + acac (X = acac, acetylacetonato)", "ωB97M-V": 2.96, "PBE0-D3(BJ)": 2.91, "r²SCAN-D4": 2.98, "B2GP-PLYP-D3(BJ)": 3.15}, {"member": "e⁻ + Si(OMe)3(Me-amd) → Si(OMe)3⁻ + Me-amd (X = Me-amd, N,N'-dimethylacetamidinato)", "ωB97M-V": 2.98, "PBE0-D3(BJ)": 2.89, "r²SCAN-D4": 2.81, "B2GP-PLYP-D3(BJ)": 3.2}, {"member": "e⁻ + Si(OMe)3(dmae) → Si(OMe)3⁻ + dmae (X = dmae, 2-dimethylaminoethoxo)", "ωB97M-V": 3.88, "PBE0-D3(BJ)": 3.66, "r²SCAN-D4": 3.56, "B2GP-PLYP-D3(BJ)": 4.1}, {"member": "e⁻ + Si(OMe)3(dmp) → Si(OMe)3⁻ + dmp (X = dmp, 3-dimethylaminopropyl)", "ωB97M-V": 2.61, "PBE0-D3(BJ)": 2.54, "r²SCAN-D4": 2.43, "B2GP-PLYP-D3(BJ)": 2.66}], "agreement": {"margin": 0.05, "all methods": {"on_each_member's_sign": {"agree": 32, "disagree": 0}, "on_each_pair's_order": {"agree": 439, "disagree": 16, "too_close_to_tell": 41}}, "PBE0-D3(BJ) against ωB97M-V": {"on_each_member's_sign": {"agree": 32, "disagree": 0}, "on_each_pair's_order": {"agree": 457, "disagree": 3, "too_close_to_tell": 36}, "mean_difference": -0.0544, "mean_absolute_difference_as_percent_of_the_mean_size": 2.6, "mean_absolute_difference_in_changes_between_members_as_percent_of_their_mean_size": 10.1}, "r²SCAN-D4 against ωB97M-V": {"on_each_member's_sign": {"agree": 32, "disagree": 0}, "on_each_pair's_order": {"agree": 442, "disagree": 14, "too_close_to_tell": 40}, "mean_difference": -0.0934, "mean_absolute_difference_as_percent_of_the_mean_size": 4.2, "mean_absolute_difference_in_changes_between_members_as_percent_of_their_mean_size": 15.1}, "B2GP-PLYP-D3(BJ) against ωB97M-V": {"on_each_member's_sign": {"agree": 32, "disagree": 0}, "on_each_pair's_order": {"agree": 464, "disagree": 2, "too_close_to_tell": 30}, "mean_difference": 0.155, "mean_absolute_difference_as_percent_of_the_mean_size": 4.9, "mean_absolute_difference_in_changes_between_members_as_percent_of_their_mean_size": 8.6}, "CCSD(T) against ωB97M-V": {"on_each_member's_sign": {"agree": 11, "disagree": 0}, "on_each_pair's_order": {"agree": 53, "disagree": 0, "too_close_to_tell": 2}, "mean_difference": 0.0718, "mean_absolute_difference_as_percent_of_the_mean_size": 2.2, "mean_absolute_difference_in_changes_between_members_as_percent_of_their_mean_size": 4.3}}}]}